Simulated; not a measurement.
{"formula": "ZrPS", "space_group": "Immm", "property": "optical response and colour of a metal", "method": {"name": "r²SCAN", "program": "dft", "known_error": "In our tests on 21 metals, its reflectance near 633 nm missed the measured one by 4 percentage points in the median, but by 19 to 28 in copper, TiN and AuAl₂, and in an earlier test by 38 in VN."}, "notes": ["The spectrum is that of independent particles, without local fields or spin–orbit coupling. The free electrons' damping isn't calculated, but taken as 0.1 eV. The transitions between bands are smeared by 0.1 eV, and their lifetimes, which would smooth peaks and dips, are left out.", "A reflectance is a flat surface's at normal incidence, and the colour is that of its mirror reflection in daylight. They and ε are means over polarisations. The film is free-standing and has that mean ε, and the sunlight is AM1.5G. The sphere is far smaller than the wavelength, and a value for a range is a mean over photon energy.", "The lowest plasmon is taken as the first energy at which ε₁ rises through zero with an ε₂ under 2, or under 5 if that zero is sharp. The strongest peak of energy loss can lie far higher. Over 8 eV ε₁ often grazes zero, so the plasmon can be many eV wide, and another zero could have counted. Its energy hasn't been tested against measurement."], "structure": {"cell": {"a": 3.578, "b": 4.912, "c": 12.394}, "sites": [["Zr", "4i", 0, 0, 0.3661], ["P", "4g", 0, 0.2273, 0], ["S", "4j", 0.5, 0, 0.2131]], "relaxed_in": "r²SCAN", "starting_structure": "a calculated one from the Alexandria database"}, "values": {"unscreened_plasma_energy_of_free_electrons_eV": 1.77, "least_unscreened_plasma_energy_over_polarisations_eV": 0.81, "polarisation_of_plasmon_and_onset": "along a", "lowest_plasmon_eV": 20.35, "interband_onset_eV": null, "reflectance_percent": {"450 nm": 43, "550 nm": 39, "633 nm": 35, "650 nm": 34}, "permittivity_at_633_nm": {"ε1": 15, "ε2": 4.5}, "interband_ε2": {"0.5 eV": 15, "0.75 eV": 9.4, "1 eV": 6.5, "1.25 eV": 4.7, "1.5 eV": 4.1, "2 eV": 4.7, "3 eV": 16, "5 eV": 11}, "colour_CIELAB": {"L*": 68, "a*": -1, "b*": -6, "C*": 6}, "sunlight_absorbed_by_an_opaque_piece_percent": 61, "daylight_through_a_10_nm_film_percent": 39, "width_of_hyperbolic_range_eV": 0.29, "absorption_of_a_small_sphere_in_water_um2_per_um3": {"400 to 700 nm": 5.7, "700 to 1350 nm": 5.3}, "mean_interband_ε2_from_800_to_2500_nm": 7.1}, "ground_state": {"method": "r²SCAN", "program": "dft", "energy_above_hull_meV_per_atom": 0, "magnetic_order": "none"}, "notes_on_the_results": {"notes": ["The free electrons' plasma energy is 1.77 eV (2.8 along a, 0.9 along b and 0.8 along c). The plasmon is given for light polarised along a, where the crystal conducts best. That polarisation's ε₁ first rises through zero at 1.30 eV, but with an ε₂ of 5.1 that is too damped to count as a plasmon. The lowest zero that is sharp, or has little loss, is the plasmon at 20.35 eV.", "Up to 8 eV, the mean ε₂ of the transitions between bands has local peaks of 17 at 3.1 eV and 17 at 3.9 eV. For light polarised along a, the ε₂ of the transitions between bands is already over 1 at 0.3 eV, the lowest energy that is looked at, so no onset is given. A clear window, in which it stays under 1 just above the plasmon, is looked for only where the plasmon lies under 5 eV.", "At 633 nm, by axis, ε is 10 + 2.9i along a, 21 + 4.6i along b and 13 + 6.1i along c. Depending on the polarisation, it reflects 29% along a, 42% along b and 35% along c, a contrast of 13 points.", "Between 0.5 and 5 eV, a small sphere of it in water absorbs with its most prominent peak at 1.24 eV, where its cross-section for each volume is 7.8 μm² per μm³ and ε is −1.2 + 5.9i for the polarisation that absorbs most. By 5 eV that cross-section has risen further, to 42. The sphere's plasmon needs ε₁ near −3.5 and a small ε₂.", "From 0.40 eV to 0.69 eV the crystal is hyperbolic: ε₁ is negative for one polarisation and positive for another, and in both larger in size than ε₂. The loss matters least at 0.56 eV, where ε is −35 + 25i along a, 11 + 3.4i along b and 16 + 12i along c. Its lower end is set by the negative ε₁, and just beyond it ε is −68 + 70i along a. Its upper end is set by the negative ε₁, and just beyond it ε is −18 + 18i along a."]}, "run_times": {"this_property": ["r²SCAN single point with independent-particle optics (6 atoms, 560 k-points, 43 empty bands, k·p interpolation between the k-points): 10 min on 4 vCPUs (AMD EPYC)."]}}